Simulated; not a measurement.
{"formula": "Au4InSb", "space_group": "Cm", "property": "band gap", "method": {"name": "HSE06, without phonons or spin–orbit coupling, but for the values that name the coupling", "program": "dft", "known_error": "In our tests HSE06 closed several narrow gaps, of up to 0.3 eV, and an optical one of 0.75 eV. A zero can also be false where the real crystal has a lower symmetry."}, "caution": "The crystal's structure or ground state is in some doubt; see the notes after the results.", "structure": {"cell": {"a": 8.109, "b": 4.73, "c": 7.67, "beta": 115.53}, "sites": [["Au", "2a", 0, 0, 0], ["Au", "2a", 0.0676, 0, 0.386], ["Au", "2a", 0.4184, 0, 0.4225], ["Au", "2a", 0.5966, 0, 0.8471], ["In", "2a", 0.6811, 0, 0.252], ["Sb", "2a", 0.2305, 0, 0.7777]], "relaxed_in": "r²SCAN", "starting_structure": "a calculated one from the Alexandria database"}, "values": {"band_gap_eV": 0.0, "band_gap_with_spin_orbit_eV": 0.0}, "ground_state": {"method": "r²SCAN", "program": "dft", "energy_above_hull_meV_per_atom": 47, "band_gap_eV": 0.0, "band_gap_with_spin_orbit_eV": 0.0, "magnetic_order": "none"}, "notes_on_the_results": {"notes": ["When HSE06 is made self-consistent with spin–orbit coupling, there is still no gap.", "The remaining notes are on the crystal's structure and ground state.", "The crystal's relaxation moved far from the starting structure.", "The crystal's relaxation began in space group P1 with 6 atoms in the primitive cell, and ended within 0.03 Å of the higher symmetry of space group Cm."]}, "run_times": {"this_property": ["HSE06 single point with band energies (6 atoms, 120 k-points, bands at 7 k-points): 24 s on 16 vCPUs (AMD EPYC).", "r²SCAN+SOC single point with band energies (6 atoms, 224 k-points, with a search for the band edges over many further k-points): 45 s on 16 vCPUs (AMD EPYC).", "HSE06+SOC single point with band energies (6 atoms, 120 k-points, bands at 4 k-points): 5.5 min on 16 vCPUs (AMD EPYC).", "Together these used 1.8 vCPU-hours."]}}